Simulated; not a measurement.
{"formula": "Pu2C2Br", "space_group": "C2/c", "property": "plasma frequency and Fermi velocity", "method": {"name": "r²SCAN", "program": "The DFT code and BoltzTraP2 26.3.1", "known_error": "In our tests on 28 metals, its plasma frequencies missed the measured ones by 13% in the median and were mostly too high, most of all in the magnets Fe and FeSn, at 1.7 and 2.6 times the measured."}, "notes": ["BoltzTraP2 interpolated the bands from 2430 irreducible k-points. The sums over the Fermi surface are at 300 K, without spin–orbit coupling. The plasma frequency is Drude's, unscreened. All electrons are taken to have one mean free path λ, which isn't calculated. Correlations that make electrons heavier are left out.", "In reality an actinide's 5f bands are much changed by spin–orbit coupling and by correlation, which are left out, so these figures are only a rough guide wherever those bands reach the Fermi level.", "These are the figures of the magnetic order that is given, and can change much with that order.", "The remaining notes are on the crystal's structure and ground state.", "A partly filled 5f shell has several states in r²SCAN, and a calculation can end in one that is up to 0.1 eV per atom above the lowest, with another gap and another ranking of the magnetic orders. In our tests, r²SCAN's volumes for metals with moments on plutonium ran from 6% too small to 10% too large.", "The ground state's moments on plutonium are the spins alone, without the orbital moments that spin–orbit coupling brings. The real moments on plutonium, and their order, may be quite different, and in many such metals they vanish.", "DFT can miss strong correlation in the 5f bands of plutonium, so the real states at the Fermi level may be quite different.", "r²SCAN can give a metal moments that are too large, or that the real one lacks, and can choose the wrong order."], "caution": "Some of these results are doubtful; see the notes after them.", "structure": {"cell": {"a": 15.235, "b": 3.985, "c": 6.42, "beta": 100.62}, "sites": [["Pu", "8f", 0.1532, 0.1815, 0.1513], ["C", "8f", 0.2217, 0.3681, 0.5282], ["Br", "4e", 0, 0.7043, 0.25]], "relaxed_in": "r²SCAN", "starting_structure": "a calculated one, made by putting other elements into a structure from the Materials Project or the Crystallography Open Database and relaxing it with the learned potential PET-OMat"}, "values": {"plasma_frequency_eV": 0.97, "rms_fermi_velocity_1e5_m_per_s": 0.94, "resistivity_times_mean_free_path_1e-16_ohm_m2": 51.1, "lowest_plasma_frequency_eV": 0.1, "highest_plasma_frequency_eV": 1.42, "resistivity_times_mean_free_path_along_best_axis_1e-16_ohm_m2": 23.5, "resistivity_times_mean_free_path_along_worst_axis_1e-16_ohm_m2": null}, "ground_state": {"method": "r²SCAN", "program": "dft", "energy_above_hull_meV_per_atom": 0, "magnetic_order": "antiferromagnetic"}, "notes_on_the_results": {"notes": ["The plasma frequency is 1.42 eV along c, 0.89 along b and 0.10 normal to the bc plane, with a root mean square of 0.97. On their own k-mesh, these sums have 0.78 states per eV and atom at the Fermi level.", "The resistivity times λ is 23.5 × 10⁻¹⁶ Ω m² along c, 62.5 along b and 3700 normal to the bc plane, with a harmonic mean of 51.1. A product of over 999 isn't given as a value, since it is only rough, and the k-mesh's noise can make it far too low.", "A plasma frequency under 0.2 eV may be mostly the k-mesh's noise."]}, "run_times": {"this_property": ["r²SCAN single point with band energies, 9 runs (10 atoms, 560 k-points, spin-polarised): from 2.6 min (bands at 121 k-points) to 5.5 min (bands at 810 k-points) on 16 vCPUs, summing to 35 min.", "BoltzTraP2, band interpolation and Boltzmann transport, 4 runs (10 atoms, 12 bands): from 7 s (121 irreducible k-points) to 38 s (2,430 irreducible k-points) on 4 vCPUs (AMD EPYC), summing to 59 s.", "Together these used 9.5 vCPU-hours."]}}